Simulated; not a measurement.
{"formula": "Ba5As3", "space_group": "C2/m", "property": "a calculation that gave no result", "of": {"calculation": "the spins' linear response", "settings": {"transition": "Curie", "functional": "r2SCAN"}}, "method": {"name": "the spins' linear response, for the crystal as relaxed in r²SCAN+rVV10", "program": "dft"}, "caution": "The crystal's structure or ground state is in some doubt; see the notes after the results.", "structure": {"cell": {"a": 7.975, "b": 17.451, "c": 8.913, "beta": 105.09}, "sites": [["Ba", "4i", 0.2158, 0, 0.4683], ["Ba", "8j", 0.1869, 0.3086, 0.7102], ["Ba", "8j", 0.2421, 0.1063, 0.8957], ["As", "4g", 0, 0.2464, 0], ["As", "4h", 0, 0.1612, 0.5], ["As", "4i", 0.4523, 0, 0.2249]], "relaxed_in": "r²SCAN+rVV10", "starting_structure": "a calculated one from the Alexandria database"}, "ground_state": {"method": "r²SCAN+rVV10", "program": "dft", "energy_above_hull_meV_per_atom": 62, "magnetic_order": "ferromagnetic", "kind_of_order_is_decided_in_this_method": false}, "notes_on_the_results": {"notes": ["The calculation in r²SCAN gave no ordering temperature. The response couldn't be completed, as happens where a moment dies on the finer mesh or the state is unstable, so there are no values.", "The remaining notes are on the crystal's structure and ground state.", "The crystal lies 62 meV per atom above another structure of this formula, one from the Materials Project in space group P6_3/mcm.", "The magnetic order is undecided, since a rougher run with opposed spins, which are slight within the atomic spheres, ended near or below parallel spins and wasn't followed up. DFT often gives a metal weak moments that the real one lacks, so this one's may not be real."]}, "run_times": {"this_calculation": ["r²SCAN single point (16 atoms, 40 k-points, spin-polarised, light settings): 16 s on 16 vCPUs (Intel Xeon).", "r²SCAN single point with exchange couplings, stopped by an error (16 atoms, 192 k-points, spin-polarised): 3.1 min on 32 vCPUs (Intel Xeon).", "Together these used 1.8 vCPU-hours."]}}